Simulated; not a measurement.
{"formula": "Mo2C", "space_group": "P-31m", "property": "dilute substitutional solute", "of": {"solute": "Ni"}, "method": {"name": "r²SCAN supercell, relaxed in a fixed cell and corrected for its strain", "program": "dft", "known_error": "In pure non-magnetic metals, plain r²SCAN missed 22 measured heats of solution by 0.13 eV on average and up to 0.5, 32 changes of volume by 0.6 Å³ and up to 3.8, with transition metals' the worst, and 18 bindings with a vacancy by 0.07 eV and up to 0.2, and all three heats at saturation were 0.3 to 0.7 eV too high; no compound was checked."}, "notes": ["One atom of Ni took the place of one of Mo or C in a supercell of 72 atoms that repeats every 9.5 Å, and the atoms were relaxed in the fixed cell. Each of three unlike sites was calculated.", "An element's sites are numbered in the order in which the structure lists them."], "caution": "Some of these results are doubtful; see the notes after them.", "structure": {"cell": {"a": 5.214, "c": 4.756}, "sites": [["Mo", "6k", 0.3333, 0, 0.2485], ["C", "1a", 0, 0, 0], ["C", "2d", "1/3", "2/3", 0.5]], "relaxed_in": "r²SCAN", "starting_structure": "a calculated one from the Open Quantum Materials Database"}, "values": {"replaces": "Mo", "heat_of_solution_from_its_element_eV": 0.86, "chemical_potential_of_the_replaced_atom_for_that_heat_from_its_element_eV": -0.02, "heat_of_solution_at_saturation_eV": 1.0, "change_of_volume_Å3_per_solute_atom": -3.4}, "ground_state": {"method": "r²SCAN", "program": "dft", "energy_above_hull_meV_per_atom": 19, "magnetic_order": "none"}, "notes_on_the_results": {"notes": ["Its heat of solution on Mo is 0.86 eV, counted from ferromagnetic fcc Ni (space group Fm-3m). That is for the growth of the host that favours the solute most, with a chemical potential, counted from the element at 0 K, of −0.02 eV for Mo, in equilibrium with solid MoC from the Materials Project. The heat would be 2.89 eV on C1 and 3.17 eV on C2, in the growth that favours each. So those differences needn't be site preferences. The Ni prefers the site of Mo to that of C1 by 2.08 eV where the host is grown poorest in Mo, and the site of Mo to that of C1 by 2.01 eV where it is poorest in C. At saturation the heat on Mo is 1.00 eV, with chemical potentials, counted from the elements at 0 K, of −0.14 eV for Ni and −0.02 eV for Mo, in equilibrium with solid MoC from the Materials Project and solid Mo₄Ni₂C from the Materials Project. The higher the heat at saturation, the less dissolves.", "With the Ni on Mo, relaxing moves the nearest atoms: 3 C by 0.11 Å inwards on average. The Ni ends 0.08 Å off the site, and as nearest neighbours has 3 C at 1.97 to 2.02 Å. By the cell's stress and the host's bulk modulus, each atom of Ni would shrink the crystal by 3.4 Å³, or 27% of a mean atom's volume. The Ni has next to no moment.", "On C1 the Ni would change the volume by +8.5 Å³, ends 0.85 Å off the site, and has 6 Mo at 2.22 to 2.65 Å. On C2 it would change the volume by +9.5 Å³, and has 6 Mo at 2.30 Å.", "No site between the atoms was calculated. Each cell was relaxed again after the Ni had been pushed 0.3 Å off its place, so that no symmetry could hold it. That lowered the cell's energy by 0.44 eV for the lone Ni on C1, and the results above are for that form. A lower form may still have been missed. Zero-point motion and the entropy of vibrations are left out.", "The remaining notes are on the crystal's structure and ground state.", "The crystal lies 19 meV per atom above another structure of this formula, one from the Materials Project in space group Pbcn."]}, "run_times": {"this_property": ["Choice of a supercell: 2 s on 16 vCPUs (AMD EPYC).", "r²SCAN single point, 2 runs (9 atoms, 1,536 k-points): 3 s each on one H100 GPU.", "r²SCAN single point, 9 runs: from 9 s (9 atoms, 1,536 k-points) to 5.9 min (72 atoms, 192 k-points) on 16 vCPUs, summing to 24 min.", "r²SCAN relaxation in a fixed cell, 18 runs (72 atoms, 3×3×3 k-mesh): from 41 s (5 steps) to 9.7 min (spin-polarised, 9 steps) on 16 vCPUs (AMD EPYC), summing to 59 min.", "Together these used 22 vCPU-hours and 5 s of an H100.", "Its runs, timed or not, include those on the perfect crystal, but not any shared ones behind its elements' energies and its competing phases."]}}